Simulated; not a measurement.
{"formula": "MgTi2O2(PO4)2", "space_group": "Fdd2", "property": "Bader charges", "method": {"name": "r²SCAN, with Bader's analysis of the density", "program": "our DFT code", "known_error": "In our tests on over 100 crystals, our DFT code's and VASP's mean charges of an element differed by 0.01 e in the median, and by about 0.3 e at most, in perchlorates, where our DFT code's match a calculation with all the electrons."}, "notes": ["Sites are numbered by element in the order of the structure's list, and are given only where an element's atoms differ by 0.05 e or more.", "A Bader charge is not an oxidation state: in a salt it's usually smaller, and in an alloy it also counts how the atoms share the space.", "Our own script averages the atoms' charges, and gives any maximum of the density on a bond between two like atoms of a non-metal or metalloid to those atoms.", "The remaining notes are on the crystal's structure and ground state.", "In a wide-gap oxide of Ti, V, Nb, Ta, Mo or W, the gap in r²SCAN is typically 0 to 15% below the measured edge of absorption, by our tests."], "caution": "The crystal's structure or ground state is in some doubt; see the notes after the results.", "values": {"mean_charges_e": {"Mg": 1.8, "Ti": 2.36, "P": 3.89, "O": -1.43}, "charges_of_unlike_sites_e": {"O1": -1.09, "O2": -1.56, "O3": -1.46, "O4": -1.45, "O5": -1.6}, "mean_basin_volumes_Å3": {"Mg": 5.2, "Ti": 7.7, "P": 2.8, "O": 15.1}}, "structure": {"cell": {"a": 10.992, "b": 17.492, "c": 7.373}, "sites": [["Mg", "8a", 0, 0, 0], ["Ti", "16b", 0.1217, 0.1588, 0.5878], ["P", "16b", 0.0113, 0.188, 0.0008], ["O", "16b", 0.0105, 0.1019, 0.4744], ["O", "16b", 0.0191, 0.3863, 0.6044], ["O", "16b", 0.0278, 0.166, 0.8011], ["O", "16b", 0.1052, 0.2583, 0.4963], ["O", "16b", 0.1151, 0.2325, 0.0789]], "relaxed_in": "r²SCAN", "starting_structure": "a calculated one from the Alexandria database"}, "ground_state": {"method": "r²SCAN", "program": "our DFT code", "energy_above_hull_meV_per_atom": 91, "magnetic_order": "none"}, "notes_on_the_results": {"notes": ["The remaining notes are on the crystal's structure and ground state.", "The crystal lies 91 meV per atom above another structure of this formula, one from the Materials Project in space group P2_1/c."]}, "run_times": {"this_property": ["Our DFT code, r²SCAN single point with Bader charges (30 atoms, 135 k-points): 33 s on 16 vCPUs (AMD EPYC)."]}}